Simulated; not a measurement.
{"series": "Core levels after adsorption of SiMe3(NEt2) on the close-packed faces of bare metals", "what_changes": "the metal", "about": "These values are gathered from the members' own records, and the series may have further members that aren't given here. A pair of members is compared in the methods that have both. The methods disagree on it if two put it in opposite orders, each by more than any stated margin, and it's otherwise too close to tell if one is within that margin. Signs are counted likewise. A percentage is null where the mean size is within the margin. Agreement between methods doesn't show that they're right.", "quantities": [{"quantity": "Si 2p3/2 binding energy from the Fermi level, in eV", "methods_and_checks": ["Plane-wave PAW DFT in VASP 6.6.1, as the difference of total energies with and without a core hole, corrected on a surface for the hole's periodic images. Each functional takes the same structure, which r²SCAN+rVV10 in our DFT code relaxed, mostly from a learned potential's proposal. Each element's binding energies are tied to one measured line, so the functionals' agreement on their size shows little, and it's their changes between members that test them. The runs have a frozen core, and on our test molecules r²SCAN's 2p shifts of Al, Si, P and S were on average 6 to 7% larger than all-electron PySCF's, by up to 0.6 eV, and some metals' were off by as large a share or more. A small shift whose initial- and final-state parts nearly cancel can be off by a larger one. A member with unlike atoms of an element gives the sort that its note names. Unless the quantity names an element, that atom can be of another element from one member to the next, as the one that binds comes first. Outside metals each face has its own zero, its vacuum level, so a change of binding energy between faces includes that of their potentials, and spectra wouldn't show it as it stands. Members can differ in their site and coverage, and their own records have the known errors."], "members": [{"member": "bare Mo(110)", "note": "2p3/2 of Si in SiMe3(NEt2), bonded to N and 3 C; its own record has a doubt; its sort is unchecked against measurements. With a hole in every cell the work function is under 2 eV, so the species probably draws too many electrons.", "r²SCAN": 101.37, "RPBE": 101.31, "PBEsol": 101.24}, {"member": "bare Ru(0001)", "note": "2p3/2 of Si in SiMe3(NEt2), bonded to N and 3 C; its own record has a doubt; its sort is unchecked against measurements. With a hole in every cell the work function is under 2 eV, so the species probably draws too many electrons.", "r²SCAN": 101.13, "RPBE": 101.07, "PBEsol": 100.98}, {"member": "bare W(110)", "note": "2p3/2 of Si in SiMe3(NEt2), bonded to N and 3 C; its own record has a doubt; its sort is unchecked against measurements. With a hole in every cell the work function is under 2 eV, so the species probably draws too many electrons.", "r²SCAN": 101.27, "RPBE": 101.24, "PBEsol": 101.18}], "agreement": {"margin": 0.1, "all methods": {"on_each_member's_sign": {"agree": 3, "disagree": 0}, "on_each_pair's_order": {"agree": 2, "disagree": 0, "too_close_to_tell": 1}}, "RPBE against r²SCAN": {"on_each_member's_sign": {"agree": 3, "disagree": 0}, "on_each_pair's_order": {"agree": 2, "disagree": 0, "too_close_to_tell": 1}, "mean_difference": -0.05, "mean_absolute_difference_as_percent_of_the_mean_size": 0.0, "mean_absolute_difference_in_changes_between_members_as_percent_of_their_mean_size": 12.5}, "PBEsol against r²SCAN": {"on_each_member's_sign": {"agree": 3, "disagree": 0}, "on_each_pair's_order": {"agree": 2, "disagree": 0, "too_close_to_tell": 1}, "mean_difference": -0.123, "mean_absolute_difference_as_percent_of_the_mean_size": 0.1, "mean_absolute_difference_in_changes_between_members_as_percent_of_their_mean_size": 25.0}}}, {"quantity": "shift from free SiMe3(NEt2)'s Si bonded to N and 3 C, in eV", "methods_and_checks": ["Plane-wave PAW DFT in VASP 6.6.1, as the difference of total energies with and without a core hole, corrected on a surface for the hole's periodic images. Each functional takes the same structure, which r²SCAN+rVV10 in our DFT code relaxed, mostly from a learned potential's proposal. Each element's binding energies are tied to one measured line, so the functionals' agreement on their size shows little, and it's their changes between members that test them. The runs have a frozen core, and on our test molecules r²SCAN's 2p shifts of Al, Si, P and S were on average 6 to 7% larger than all-electron PySCF's, by up to 0.6 eV, and some metals' were off by as large a share or more. A small shift whose initial- and final-state parts nearly cancel can be off by a larger one. A member with unlike atoms of an element gives the sort that its note names. Unless the quantity names an element, that atom can be of another element from one member to the next, as the one that binds comes first. Outside metals each face has its own zero, its vacuum level, so a change of binding energy between faces includes that of their potentials, and spectra wouldn't show it as it stands. Members can differ in their site and coverage, and their own records have the known errors."], "members": [{"member": "bare Mo(110)", "note": "2p3/2 of Si in SiMe3(NEt2), bonded to N and 3 C; counted from free SiMe3(NEt2)'s Si bonded to N and 3 C; its own record has a doubt; its sort is unchecked against measurements. With a hole in every cell the work function is under 2 eV, so the species probably draws too many electrons.", "r²SCAN": 0.25, "RPBE": 0.08, "PBEsol": 0.22}, {"member": "bare Ru(0001)", "note": "2p3/2 of Si in SiMe3(NEt2), bonded to N and 3 C; counted from free SiMe3(NEt2)'s Si bonded to N and 3 C; its own record has a doubt; its sort is unchecked against measurements. With a hole in every cell the work function is under 2 eV, so the species probably draws too many electrons.", "r²SCAN": 0.42, "RPBE": 0.25, "PBEsol": 0.39}, {"member": "bare W(110)", "note": "2p3/2 of Si in SiMe3(NEt2), bonded to N and 3 C; counted from free SiMe3(NEt2)'s Si bonded to N and 3 C; its own record has a doubt; its sort is unchecked against measurements. With a hole in every cell the work function is under 2 eV, so the species probably draws too many electrons.", "r²SCAN": 0.43, "RPBE": 0.24, "PBEsol": 0.33}], "agreement": {"margin": 0.1, "all methods": {"on_each_member's_sign": {"agree": 2, "disagree": 0, "too_close_to_tell": 1}, "on_each_pair's_order": {"agree": 2, "disagree": 0, "too_close_to_tell": 1}}, "RPBE against r²SCAN": {"on_each_member's_sign": {"agree": 2, "disagree": 0, "too_close_to_tell": 1}, "on_each_pair's_order": {"agree": 2, "disagree": 0, "too_close_to_tell": 1}, "mean_difference": -0.177, "mean_absolute_difference_as_percent_of_the_mean_size": 48.2, "mean_absolute_difference_in_changes_between_members_as_percent_of_their_mean_size": 11.1}, "PBEsol against r²SCAN": {"on_each_member's_sign": {"agree": 3, "disagree": 0}, "on_each_pair's_order": {"agree": 2, "disagree": 0, "too_close_to_tell": 1}, "mean_difference": -0.0533, "mean_absolute_difference_as_percent_of_the_mean_size": 14.5, "mean_absolute_difference_in_changes_between_members_as_percent_of_their_mean_size": 38.9}}}, {"quantity": "N 1s binding energy from the Fermi level, in eV", "methods_and_checks": ["Plane-wave PAW DFT in VASP 6.6.1, as the difference of total energies with and without a core hole, corrected on a surface for the hole's periodic images. Each functional takes the same structure, which r²SCAN+rVV10 in our DFT code relaxed, mostly from a learned potential's proposal. Each element's binding energies are tied to one measured line, so the functionals' agreement on their size shows little, and it's their changes between members that test them. The runs have a frozen core, and on our test molecules r²SCAN's 2p shifts of Al, Si, P and S were on average 6 to 7% larger than all-electron PySCF's, by up to 0.6 eV, and some metals' were off by as large a share or more. A small shift whose initial- and final-state parts nearly cancel can be off by a larger one. A member with unlike atoms of an element gives the sort that its note names. Unless the quantity names an element, that atom can be of another element from one member to the next, as the one that binds comes first. Outside metals each face has its own zero, its vacuum level, so a change of binding energy between faces includes that of their potentials, and spectra wouldn't show it as it stands. Members can differ in their site and coverage, and their own records have the known errors."], "members": [{"member": "bare Mo(110)", "note": "1s of N in SiMe3(NEt2), bonded to 2 C and Si, and to Mo of the surface; its sort is unchecked against measurements", "r²SCAN": 399.34, "RPBE": 399.32, "PBEsol": 399.4}, {"member": "bare Ru(0001)", "note": "1s of N in SiMe3(NEt2), bonded to 2 C and Si, and to Ru of the surface; its sort is unchecked against measurements", "r²SCAN": 399.08, "RPBE": 399.06, "PBEsol": 399.14}, {"member": "bare W(110)", "note": "1s of N in SiMe3(NEt2), bonded to 2 C and Si, and to W of the surface; its sort is unchecked against measurements", "r²SCAN": 399.31, "RPBE": 399.32, "PBEsol": 399.42}], "agreement": {"margin": 0.1, "all methods": {"on_each_member's_sign": {"agree": 3, "disagree": 0}, "on_each_pair's_order": {"agree": 2, "disagree": 0, "too_close_to_tell": 1}}, "RPBE against r²SCAN": {"on_each_member's_sign": {"agree": 3, "disagree": 0}, "on_each_pair's_order": {"agree": 2, "disagree": 0, "too_close_to_tell": 1}, "mean_difference": -0.01, "mean_absolute_difference_as_percent_of_the_mean_size": 0.0, "mean_absolute_difference_in_changes_between_members_as_percent_of_their_mean_size": 11.5}, "PBEsol against r²SCAN": {"on_each_member's_sign": {"agree": 3, "disagree": 0}, "on_each_pair's_order": {"agree": 2, "disagree": 0, "too_close_to_tell": 1}, "mean_difference": 0.0767, "mean_absolute_difference_as_percent_of_the_mean_size": 0.0, "mean_absolute_difference_in_changes_between_members_as_percent_of_their_mean_size": 19.2}}}, {"quantity": "shift from free SiMe3(NEt2)'s N bonded to 2 C and Si, in eV", "methods_and_checks": ["Plane-wave PAW DFT in VASP 6.6.1, as the difference of total energies with and without a core hole, corrected on a surface for the hole's periodic images. Each functional takes the same structure, which r²SCAN+rVV10 in our DFT code relaxed, mostly from a learned potential's proposal. Each element's binding energies are tied to one measured line, so the functionals' agreement on their size shows little, and it's their changes between members that test them. The runs have a frozen core, and on our test molecules r²SCAN's 2p shifts of Al, Si, P and S were on average 6 to 7% larger than all-electron PySCF's, by up to 0.6 eV, and some metals' were off by as large a share or more. A small shift whose initial- and final-state parts nearly cancel can be off by a larger one. A member with unlike atoms of an element gives the sort that its note names. Unless the quantity names an element, that atom can be of another element from one member to the next, as the one that binds comes first. Outside metals each face has its own zero, its vacuum level, so a change of binding energy between faces includes that of their potentials, and spectra wouldn't show it as it stands. Members can differ in their site and coverage, and their own records have the known errors."], "members": [{"member": "bare Mo(110)", "note": "1s of N in SiMe3(NEt2), bonded to 2 C and Si, and to Mo of the surface; counted from free SiMe3(NEt2)'s N bonded to 2 C and Si; its sort is unchecked against measurements", "r²SCAN": 0.6, "RPBE": 0.43, "PBEsol": 0.6}, {"member": "bare Ru(0001)", "note": "1s of N in SiMe3(NEt2), bonded to 2 C and Si, and to Ru of the surface; counted from free SiMe3(NEt2)'s N bonded to 2 C and Si; its sort is unchecked against measurements", "r²SCAN": 0.75, "RPBE": 0.59, "PBEsol": 0.77}, {"member": "bare W(110)", "note": "1s of N in SiMe3(NEt2), bonded to 2 C and Si, and to W of the surface; counted from free SiMe3(NEt2)'s N bonded to 2 C and Si; its sort is unchecked against measurements", "r²SCAN": 0.84, "RPBE": 0.67, "PBEsol": 0.79}], "agreement": {"margin": 0.1, "all methods": {"on_each_member's_sign": {"agree": 3, "disagree": 0}, "on_each_pair's_order": {"agree": 2, "disagree": 0, "too_close_to_tell": 1}}, "RPBE against r²SCAN": {"on_each_member's_sign": {"agree": 3, "disagree": 0}, "on_each_pair's_order": {"agree": 2, "disagree": 0, "too_close_to_tell": 1}, "mean_difference": -0.167, "mean_absolute_difference_as_percent_of_the_mean_size": 22.8, "mean_absolute_difference_in_changes_between_members_as_percent_of_their_mean_size": 4.2}, "PBEsol against r²SCAN": {"on_each_member's_sign": {"agree": 3, "disagree": 0}, "on_each_pair's_order": {"agree": 2, "disagree": 0, "too_close_to_tell": 1}, "mean_difference": -0.01, "mean_absolute_difference_as_percent_of_the_mean_size": 3.2, "mean_absolute_difference_in_changes_between_members_as_percent_of_their_mean_size": 29.2}}}, {"quantity": "C 1s binding energy from the Fermi level, in eV", "methods_and_checks": ["Plane-wave PAW DFT in VASP 6.6.1, as the difference of total energies with and without a core hole, corrected on a surface for the hole's periodic images. Each functional takes the same structure, which r²SCAN+rVV10 in our DFT code relaxed, mostly from a learned potential's proposal. Each element's binding energies are tied to one measured line, so the functionals' agreement on their size shows little, and it's their changes between members that test them. The runs have a frozen core, and on our test molecules r²SCAN's 2p shifts of Al, Si, P and S were on average 6 to 7% larger than all-electron PySCF's, by up to 0.6 eV, and some metals' were off by as large a share or more. A small shift whose initial- and final-state parts nearly cancel can be off by a larger one. A member with unlike atoms of an element gives the sort that its note names. Unless the quantity names an element, that atom can be of another element from one member to the next, as the one that binds comes first. Outside metals each face has its own zero, its vacuum level, so a change of binding energy between faces includes that of their potentials, and spectra wouldn't show it as it stands. Members can differ in their site and coverage, and their own records have the known errors."], "members": [{"member": "bare Mo(110)", "note": "1s of C in SiMe3(NEt2), bonded to 2 H, N and C; its sort is unchecked against measurements", "r²SCAN": 286.05, "RPBE": 285.97, "PBEsol": 285.94}, {"member": "bare Ru(0001)", "note": "1s of C in SiMe3(NEt2), bonded to 2 H, N and C; its sort is unchecked against measurements", "r²SCAN": 285.75, "RPBE": 285.67, "PBEsol": 285.63}, {"member": "bare W(110)", "note": "1s of C in SiMe3(NEt2), bonded to 2 H, N and C; its sort is unchecked against measurements", "r²SCAN": 285.92, "RPBE": 285.85, "PBEsol": 285.84}], "agreement": {"margin": 0.1, "all methods": {"on_each_member's_sign": {"agree": 3, "disagree": 0}, "on_each_pair's_order": {"agree": 2, "disagree": 0, "too_close_to_tell": 1}}, "RPBE against r²SCAN": {"on_each_member's_sign": {"agree": 3, "disagree": 0}, "on_each_pair's_order": {"agree": 3, "disagree": 0}, "mean_difference": -0.0767, "mean_absolute_difference_as_percent_of_the_mean_size": 0.0, "mean_absolute_difference_in_changes_between_members_as_percent_of_their_mean_size": 3.3}, "PBEsol against r²SCAN": {"on_each_member's_sign": {"agree": 3, "disagree": 0}, "on_each_pair's_order": {"agree": 2, "disagree": 0, "too_close_to_tell": 1}, "mean_difference": -0.103, "mean_absolute_difference_as_percent_of_the_mean_size": 0.0, "mean_absolute_difference_in_changes_between_members_as_percent_of_their_mean_size": 13.3}}}, {"quantity": "shift from free SiMe3(NEt2)'s C bonded to 2 H, N and C, in eV", "methods_and_checks": ["Plane-wave PAW DFT in VASP 6.6.1, as the difference of total energies with and without a core hole, corrected on a surface for the hole's periodic images. Each functional takes the same structure, which r²SCAN+rVV10 in our DFT code relaxed, mostly from a learned potential's proposal. Each element's binding energies are tied to one measured line, so the functionals' agreement on their size shows little, and it's their changes between members that test them. The runs have a frozen core, and on our test molecules r²SCAN's 2p shifts of Al, Si, P and S were on average 6 to 7% larger than all-electron PySCF's, by up to 0.6 eV, and some metals' were off by as large a share or more. A small shift whose initial- and final-state parts nearly cancel can be off by a larger one. A member with unlike atoms of an element gives the sort that its note names. Unless the quantity names an element, that atom can be of another element from one member to the next, as the one that binds comes first. Outside metals each face has its own zero, its vacuum level, so a change of binding energy between faces includes that of their potentials, and spectra wouldn't show it as it stands. Members can differ in their site and coverage, and their own records have the known errors."], "members": [{"member": "bare Mo(110)", "note": "1s of C in SiMe3(NEt2), bonded to 2 H, N and C; counted from free SiMe3(NEt2)'s C bonded to 2 H, N and C; its sort is unchecked against measurements", "r²SCAN": -0.44, "RPBE": -0.62, "PBEsol": -0.46}, {"member": "bare Ru(0001)", "note": "1s of C in SiMe3(NEt2), bonded to 2 H, N and C; counted from free SiMe3(NEt2)'s C bonded to 2 H, N and C; its sort is unchecked against measurements", "r²SCAN": -0.33, "RPBE": -0.5, "PBEsol": -0.34}, {"member": "bare W(110)", "note": "1s of C in SiMe3(NEt2), bonded to 2 H, N and C; counted from free SiMe3(NEt2)'s C bonded to 2 H, N and C; its sort is unchecked against measurements", "r²SCAN": -0.29, "RPBE": -0.5, "PBEsol": -0.39}], "agreement": {"margin": 0.1, "all methods": {"on_each_member's_sign": {"agree": 3, "disagree": 0}, "on_each_pair's_order": {"agree": 1, "disagree": 0, "too_close_to_tell": 2}}, "RPBE against r²SCAN": {"on_each_member's_sign": {"agree": 3, "disagree": 0}, "on_each_pair's_order": {"agree": 2, "disagree": 0, "too_close_to_tell": 1}, "mean_difference": -0.187, "mean_absolute_difference_as_percent_of_the_mean_size": 52.8, "mean_absolute_difference_in_changes_between_members_as_percent_of_their_mean_size": 26.7}, "PBEsol against r²SCAN": {"on_each_member's_sign": {"agree": 3, "disagree": 0}, "on_each_pair's_order": {"agree": 1, "disagree": 0, "too_close_to_tell": 2}, "mean_difference": -0.0433, "mean_absolute_difference_as_percent_of_the_mean_size": 12.3, "mean_absolute_difference_in_changes_between_members_as_percent_of_their_mean_size": 60.0}}}, {"quantity": "shift from free SiMe3(NEt2)'s C bonded to 3 H and Si, in eV", "methods_and_checks": ["Plane-wave PAW DFT in VASP 6.6.1, as the difference of total energies with and without a core hole, corrected on a surface for the hole's periodic images. Each functional takes the same structure, which r²SCAN+rVV10 in our DFT code relaxed, mostly from a learned potential's proposal. Each element's binding energies are tied to one measured line, so the functionals' agreement on their size shows little, and it's their changes between members that test them. The runs have a frozen core, and on our test molecules r²SCAN's 2p shifts of Al, Si, P and S were on average 6 to 7% larger than all-electron PySCF's, by up to 0.6 eV, and some metals' were off by as large a share or more. A small shift whose initial- and final-state parts nearly cancel can be off by a larger one. A member with unlike atoms of an element gives the sort that its note names. Unless the quantity names an element, that atom can be of another element from one member to the next, as the one that binds comes first. Outside metals each face has its own zero, its vacuum level, so a change of binding energy between faces includes that of their potentials, and spectra wouldn't show it as it stands. Members can differ in their site and coverage, and their own records have the known errors."], "members": [{"member": "bare Mo(110)", "note": "1s of C in SiMe3(NEt2), bonded to 3 H and Si; counted from free SiMe3(NEt2)'s C bonded to 3 H and Si; its sort is unchecked against measurements", "r²SCAN": -0.65, "RPBE": -0.83, "PBEsol": -0.68}, {"member": "bare Ru(0001)", "note": "1s of C in SiMe3(NEt2), bonded to 3 H and Si; counted from free SiMe3(NEt2)'s C bonded to 3 H and Si; its own record has a doubt; its sort is unchecked against measurements. With a hole in every cell the work function is under 2 eV, so the species probably draws too many electrons.", "r²SCAN": 0.58, "RPBE": 0.34, "PBEsol": 0.51}, {"member": "bare W(110)", "note": "1s of C in SiMe3(NEt2), bonded to 3 H and Si; counted from free SiMe3(NEt2)'s C bonded to 3 H and Si; its sort is unchecked against measurements", "r²SCAN": -0.5, "RPBE": -0.69, "PBEsol": -0.58}], "agreement": {"margin": 0.1, "all methods": {"on_each_member's_sign": {"agree": 3, "disagree": 0}, "on_each_pair's_order": {"agree": 2, "disagree": 0, "too_close_to_tell": 1}}, "RPBE against r²SCAN": {"on_each_member's_sign": {"agree": 3, "disagree": 0}, "on_each_pair's_order": {"agree": 3, "disagree": 0}, "mean_difference": -0.203, "mean_absolute_difference_as_percent_of_the_mean_size": 35.3, "mean_absolute_difference_in_changes_between_members_as_percent_of_their_mean_size": 4.9}, "PBEsol against r²SCAN": {"on_each_member's_sign": {"agree": 3, "disagree": 0}, "on_each_pair's_order": {"agree": 2, "disagree": 0, "too_close_to_tell": 1}, "mean_difference": -0.06, "mean_absolute_difference_as_percent_of_the_mean_size": 10.4, "mean_absolute_difference_in_changes_between_members_as_percent_of_their_mean_size": 4.1}}}, {"quantity": "shift from free SiMe3(NEt2)'s C bonded to 3 H and C, in eV", "methods_and_checks": ["Plane-wave PAW DFT in VASP 6.6.1, as the difference of total energies with and without a core hole, corrected on a surface for the hole's periodic images. Each functional takes the same structure, which r²SCAN+rVV10 in our DFT code relaxed, mostly from a learned potential's proposal. Each element's binding energies are tied to one measured line, so the functionals' agreement on their size shows little, and it's their changes between members that test them. The runs have a frozen core, and on our test molecules r²SCAN's 2p shifts of Al, Si, P and S were on average 6 to 7% larger than all-electron PySCF's, by up to 0.6 eV, and some metals' were off by as large a share or more. A small shift whose initial- and final-state parts nearly cancel can be off by a larger one. A member with unlike atoms of an element gives the sort that its note names. Unless the quantity names an element, that atom can be of another element from one member to the next, as the one that binds comes first. Outside metals each face has its own zero, its vacuum level, so a change of binding energy between faces includes that of their potentials, and spectra wouldn't show it as it stands. Members can differ in their site and coverage, and their own records have the known errors."], "members": [{"member": "bare Mo(110)", "note": "1s of C in SiMe3(NEt2), bonded to 3 H and C; counted from free SiMe3(NEt2)'s C bonded to 3 H and C; its own record has a doubt; its sort is unchecked against measurements. With a hole in every cell the work function is under 2 eV, so the species probably draws too many electrons.", "r²SCAN": -0.01, "RPBE": -0.19, "PBEsol": -0.04}, {"member": "bare Ru(0001)", "note": "1s of C in SiMe3(NEt2), bonded to 3 H and C; counted from free SiMe3(NEt2)'s C bonded to 3 H and C; its own record has a doubt; its sort is unchecked against measurements. With a hole in every cell the work function is under 2 eV, so the species probably draws too many electrons.", "r²SCAN": 0.23, "RPBE": 0.06, "PBEsol": 0.2}, {"member": "bare W(110)", "note": "1s of C in SiMe3(NEt2), bonded to 3 H and C; counted from free SiMe3(NEt2)'s C bonded to 3 H and C; its own record has a doubt; its sort is unchecked against measurements. With a hole in every cell the work function is under 2 eV, so the species probably draws too many electrons.", "r²SCAN": 0.17, "RPBE": -0.03, "PBEsol": 0.08}], "agreement": {"margin": 0.1, "all methods": {"on_each_member's_sign": {"agree": 0, "disagree": 0, "too_close_to_tell": 3}, "on_each_pair's_order": {"agree": 2, "disagree": 0, "too_close_to_tell": 1}}, "RPBE against r²SCAN": {"on_each_member's_sign": {"agree": 0, "disagree": 0, "too_close_to_tell": 3}, "on_each_pair's_order": {"agree": 2, "disagree": 0, "too_close_to_tell": 1}, "mean_difference": -0.183, "mean_absolute_difference_as_percent_of_the_mean_size": 134.1, "mean_absolute_difference_in_changes_between_members_as_percent_of_their_mean_size": 12.5}, "PBEsol against r²SCAN": {"on_each_member's_sign": {"agree": 1, "disagree": 0, "too_close_to_tell": 2}, "on_each_pair's_order": {"agree": 2, "disagree": 0, "too_close_to_tell": 1}, "mean_difference": -0.05, "mean_absolute_difference_as_percent_of_the_mean_size": 36.6, "mean_absolute_difference_in_changes_between_members_as_percent_of_their_mean_size": 25.0}}}, {"quantity": "shift from the substrate's own line, of a surface atom that the species has changed, in eV", "methods_and_checks": ["Plane-wave PAW DFT in VASP 6.6.1, as the difference of total energies with and without a core hole, corrected on a surface for the hole's periodic images. Each functional takes the same structure, which r²SCAN+rVV10 in our DFT code relaxed, mostly from a learned potential's proposal. Each element's binding energies are tied to one measured line, so the functionals' agreement on their size shows little, and it's their changes between members that test them. The runs have a frozen core, and on our test molecules r²SCAN's 2p shifts of Al, Si, P and S were on average 6 to 7% larger than all-electron PySCF's, by up to 0.6 eV, and some metals' were off by as large a share or more. A small shift whose initial- and final-state parts nearly cancel can be off by a larger one. A member with unlike atoms of an element gives the sort that its note names. Unless the quantity names an element, that atom can be of another element from one member to the next, as the one that binds comes first. Outside metals each face has its own zero, its vacuum level, so a change of binding energy between faces includes that of their potentials, and spectra wouldn't show it as it stands. Members can differ in their site and coverage, and their own records have the known errors."], "members": [{"member": "bare Mo(110)", "note": "3d5/2 of surface Mo bonded to 10 Mo, and to N of the species; its sort is unchecked against measurements", "r²SCAN": -0.11, "RPBE": -0.13, "PBEsol": -0.11}, {"member": "bare Ru(0001)", "note": "3d5/2 of surface Ru bonded to 9 Ru, and to N of the species; its sort is unchecked against measurements", "r²SCAN": -0.29, "RPBE": -0.28, "PBEsol": -0.24}, {"member": "bare W(110)", "note": "4f7/2 of surface W bonded to 10 W, and to N of the species; its sort is unchecked against measurements", "r²SCAN": -0.12, "RPBE": -0.11, "PBEsol": -0.1}], "agreement": {"margin": 0.1, "all methods": {"on_each_member's_sign": {"agree": 2, "disagree": 0, "too_close_to_tell": 1}, "on_each_pair's_order": {"agree": 2, "disagree": 0, "too_close_to_tell": 1}}, "RPBE against r²SCAN": {"on_each_member's_sign": {"agree": 3, "disagree": 0}, "on_each_pair's_order": {"agree": 2, "disagree": 0, "too_close_to_tell": 1}, "mean_difference": 0.0, "mean_absolute_difference_as_percent_of_the_mean_size": 7.7, "mean_absolute_difference_in_changes_between_members_as_percent_of_their_mean_size": 16.7}, "PBEsol against r²SCAN": {"on_each_member's_sign": {"agree": 2, "disagree": 0, "too_close_to_tell": 1}, "on_each_pair's_order": {"agree": 2, "disagree": 0, "too_close_to_tell": 1}, "mean_difference": 0.0233, "mean_absolute_difference_as_percent_of_the_mean_size": 13.5, "mean_absolute_difference_in_changes_between_members_as_percent_of_their_mean_size": 27.8}}}]}